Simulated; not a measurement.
{"formula": "HfNbZn6", "space_group": "P4/mmm", "property": "electric field gradients and quadrupole couplings", "method": {"name": "r²SCAN", "program": "dft", "known_error": "In our tests on 74 crystals, 83 quadrupole couplings of various elements lay typically 10% from the measured ones, and within 25% four times in five, though small ones can be far off."}, "notes": ["The gradients are for atoms at rest. Vzz is the tensor's principal value of largest size. A coupling is the size of eQVzz/h, for the isotope's tabulated quadrupole moment Q (Stone, IAEA, INDC(NDS)-0833, 2021). A site's number counts its element's sites in the structure's order.", "Spin–orbit coupling is left out, which can move the gradients at and beside Hf. In our tests it moved some heavy elements' by next to nothing, and Bi's in Bi₂Se₃ by over half."], "caution": "Some of these results are doubtful; see the notes after them.", "structure": {"cell": {"a": 3.951, "c": 7.894}, "sites": [["Hf", "1a", 0, 0, 0], ["Nb", "1b", 0, 0, 0.5], ["Zn", "1c", 0.5, 0.5, 0], ["Zn", "1d", 0.5, 0.5, 0.5], ["Zn", "4i", 0, 0.5, 0.2564]], "relaxed_in": "r²SCAN", "starting_structure": "a calculated one from the Alexandria database"}, "values": {"sites": {"Hf": {"Vzz_1e21_V_per_m2": 3.1, "asymmetry": 0.0, "isotope": "177Hf", "quadrupole_coupling_size_MHz": 253, "highest_NQR_line_MHz": 54.1}, "Nb": {"Vzz_1e21_V_per_m2": -2.33, "asymmetry": 0.0, "Vzz_axis": "along c", "isotope": "93Nb", "quadrupole_coupling_size_MHz": 18.0, "highest_NQR_line_MHz": 3.01}, "Zn1": {"Vzz_1e21_V_per_m2": 4.44, "asymmetry": 0.0, "isotope": "67Zn", "quadrupole_coupling_size_MHz": 13.1, "highest_NQR_line_MHz": 3.93}, "Zn2": {"Vzz_1e21_V_per_m2": 6.7, "asymmetry": 0.0, "isotope": "67Zn", "quadrupole_coupling_size_MHz": 19.8, "highest_NQR_line_MHz": 5.93}, "Zn3": {"Vzz_1e21_V_per_m2": 6.05, "asymmetry": 0.05, "isotope": "67Zn", "quadrupole_coupling_size_MHz": 17.8, "highest_NQR_line_MHz": 5.35}}}, "ground_state": {"method": "r²SCAN", "program": "dft", "energy_above_hull_meV_per_atom": 15, "magnetic_order": "none"}, "notes_on_the_results": {"notes": ["By Löwdin's projections, Nb's d orbitals hold 5.33 electrons, and dxy + dx²−y² − (dxz + dyz)/2 − dz² is −0.07, with z along the axis of Vzz. These counts move charge from anions to cations, so they compare only between sites with like neighbours, and to about 0.03 electron. A positive imbalance makes Vzz more positive, but uneven p orbitals, which aren't counted, often outweigh it.", "At Hf, Zn1, Zn2 and Zn3, a coarser mesh of k-points may change the gradient by up to a quarter, or by 0.04 × 10²¹ V/m² where it is small."]}, "run_times": {"this_property": ["r²SCAN single point with electric field gradients (8 atoms, 3,150 k-points): 15 s on 16 vCPUs (AMD EPYC).", "r²SCAN single point with electric field gradients (8 atoms, 1,536 k-points): 27 s on 4 vCPUs (AMD EPYC).", "r²SCAN single point (8 atoms, 810 k-points): 22 s on 4 vCPUs (AMD EPYC).", "Together these used 7.3 vCPU-minutes."]}}